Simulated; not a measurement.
{"formula": "Ba3TiBi3", "space_group": "Cmce", "property": "relaxed structure and formation energy", "method": {"name": "r²SCAN+rVV10", "program": "our DFT code"}, "notes": ["A learned potential took the relaxation's first steps, and DFT finished it. No distortion of lower symmetry was looked for, except any that an order of spins or orbitals brings, so the crystal may be unstable against one.", "The values with spin–orbit coupling rest on a further run, with no atom moved and the spins started along c. All the others leave it out. In our tests on six compounds, our DFT code and VASP differed by 0.01 eV per atom on average in the coupling's effect on the formation energy.", "The hull is built from a list of measured and predicted phases of these elements, in the same method. Most of those were relaxed by a learned potential and then loosely by DFT, which in a few left the potential's cell as it was.", "In our tests the cohesive energies of 22 transition metals missed by 0.4 eV per atom on average, and a compound carries its elements' errors in proportion.", "Without spin–orbit coupling, which lowers free atoms of Tl, Pb, Bi and Po, the cohesive energy is too high.", "The states at the Fermi level are averaged over about 0.1 eV.", "A label such as Ba1 counts that element's sites, in the structure's order.", "Our list of phases has no other structure of this formula, so none was compared.", "r²SCAN+rVV10 can give a metal moments that are too large, or that the real one lacks, and can choose the wrong order."], "caution": "Some of these results are doubtful; see the notes after them.", "values": {"formation_energy_eV_per_atom": -0.936, "energy_above_hull_meV_per_atom": 44, "cohesive_energy_eV_per_atom": 3.68, "band_gap_eV": 0.0, "states_at_fermi_level_per_eV_per_atom": 0.38, "unenhanced_sommerfeld_coefficient_mJ_per_K2_per_mol_of_atoms": 0.89, "density_g_per_cm3": 6.32, "volume_Å3_per_atom": 40.77, "magnetic_order": "ferromagnetic", "kind_of_order_is_decided_in_this_method": false, "net_moment_μB_per_formula_unit": 1.0, "formation_energy_with_spin_orbit_eV_per_atom": -0.92, "band_gap_with_spin_orbit_eV": 0.0, "states_at_fermi_level_with_spin_orbit_per_eV_per_atom": 0.39, "dimensions_of_bonding": 3, "is_polar": false, "nearest_neighbours_Å": {"Ti–Bi": 2.78, "Ba–Bi": 3.48, "Ba–Ti": 3.55}, "neighbours": {"Ba1": "6 Bi at 3.48 to 4.08 Å and 2 Ti at 3.72 Å", "Ba2": "1 Ti at 3.55 Å and 6 Bi at 3.56 to 3.84 Å", "Ti": "4 Bi (2 at 2.78 and 2 at 2.81 Å), 4 Ba (2 at 3.55 and 2 at 3.72 Å) and 1 Ti at 3.56 Å", "Bi1": "2 Ti at 2.81 Å (79° apart) and 6 Ba at 3.48 to 4.08 Å", "Bi2": "1 Ti at 2.78 Å and 6 Ba at 3.56 to 3.75 Å"}, "lowest_mixture_of_other_formulas": [{"formula": "Ba5Bi4", "space_group": "Cmce", "share_of_atoms": 0.74, "formation_energy_eV_per_atom": -1.187, "structure_is_by_analogy": true}, {"formula": "BaTi3Bi4", "space_group": "Fmmm", "share_of_atoms": 0.139, "formation_energy_eV_per_atom": -0.548, "structure_is_by_analogy": true}, {"formula": "Ti3Bi", "space_group": "C2/m", "share_of_atoms": 0.121, "formation_energy_eV_per_atom": -0.211, "structure_is_from": "our own calculations"}], "energy_above_that_mixture_meV_per_atom": 44}, "structure": {"cell": {"a": 21.432, "b": 7.39, "c": 14.416}, "sites": [["Ba", "8f", 0, 0.1783, 0.1559], ["Ba", "16g", 0.1752, 0.1934, 0.8685], ["Ti", "8d", 0.417, 0, 0], ["Bi", "8f", 0, 0.2199, 0.4003], ["Bi", "16g", 0.1587, 0.1987, 0.6192]], "relaxed_in": "r²SCAN+rVV10", "before_relaxation": {"source": "a calculated one from the Alexandria database", "space_group": "Cmce", "cell": {"a": 21.627, "b": 7.475, "c": 14.583}, "sites": [["Ba", "8f", 0, 0.1805, 0.1548], ["Ba", "16g", 0.1748, 0.1937, 0.8674], ["Ti", "8d", 0.4177, 0, 0], ["Bi", "8f", 0, 0.2201, 0.4], ["Bi", "16g", 0.1588, 0.1962, 0.6179]]}}, "notes_on_the_results": {"notes": ["The formation energy is relative to bcc Ba, ω-Ti (lower in r²SCAN+rVV10 than its usual form) and rhombohedral Bi.", "The magnetic order is undecided, since the lowest states are too close to rank with confidence.", "Its Fermi level lies about 0.3 eV above a gap of about 0.5 eV, with 2 electrons between them for every 28 atoms."], "on_the_method": {"known_error": "On compounds with a large volume per atom in our tests, it missed measured formation enthalpies by 0.06 eV per atom and volumes by 1.7% on average. Its competing phases and elements may have used any of our builds. Put on one zero, their energies agreed within 0.13 meV per atom in nine of ten, but about one magnetic run in fifty ended in another state."}}, "run_times": {"relaxation_and_ground_state": ["The learned potential PET-MAD, first guess at the structure, which DFT may not use (28 atoms): 12 s on 4 vCPUs (Intel Xeon).", "Our DFT code, r²SCAN+rVV10 single point, 16 runs: from 21 s (28 atoms, 48 k-points, light settings) to 12 min (56 atoms, 24 k-points, spin-polarised, light settings) on 16 vCPUs, summing to 31 min.", "Our DFT code, r²SCAN+rVV10 relaxation, 3 runs (28 atoms, spin-polarised): from 1.7 min (96 k-points, 2 steps) to 3.0 min (96 k-points, 5 steps) on 16 vCPUs (Intel Xeon), summing to 7.5 min.", "Our DFT code, r²SCAN+rVV10 relaxation (56 atoms, 48 k-points, spin-polarised, 5 steps): 5.7 min on 32 vCPUs (Intel Xeon).", "Our DFT code, r²SCAN+rVV10 single point with band energies, 3 runs (28 atoms, 96 k-points, spin-polarised): from 60 s (bands at 23 k-points) to 4.0 min (bands at 82 k-points) on 16 vCPUs, summing to 8.0 min.", "Our DFT code, r²SCAN+rVV10 single point with density of states (28 atoms, 24 k-points, 192-point k-mesh for the density of states, spin-polarised): 77 s on 16 vCPUs (Intel Xeon).", "Our DFT code, r²SCAN+rVV10+SOC single point with density of states (28 atoms, 24 k-points, 192-point k-mesh for the density of states): 2.7 min on 16 vCPUs (AMD EPYC).", "Together these used 17 vCPU-hours."]}}